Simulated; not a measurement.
{"formula": "BaPO3F", "space_group": "P2_1/c", "property": "refractive index and optical absorption", "method": {"name": "r²SCAN by independent particles, moved to HSE06's gap, without excitons, local fields, phonons or spin–orbit coupling", "program": "dft", "known_error": "In our tests on 54 crystals with direct gaps over 1.2 eV, it missed the refractive index measured below the gap by 3% on average, while Abbe numbers were about a quarter too high, and absorption near the edge was often only half the measured."}, "notes": ["The onsets share the error of HSE06's gap. In our tests on 19 crystals other than halides to which it gave over 6 eV, HSE06 missed the measured gap, mostly an edge of absorption, by 0.65 eV on average, and was usually too narrow.", "The remaining notes are on the crystal's structure and ground state.", "The gap in r²SCAN is typically 20 to 30% too narrow, by our tests."], "structure": {"cell": {"a": 9.307, "b": 8.716, "c": 9.178, "beta": 104.63}, "sites": [["Ba", "4e", 0.0263, 0.1768, 0.1905], ["Ba", "4e", 0.4307, 0.6778, 0.7897], ["P", "4e", 0.2221, 0.5715, 0.0321], ["P", "4e", 0.2774, 0.0578, 0.9805], ["O", "4e", 0.114, 0.0932, 0.9164], ["O", "4e", 0.1446, 0.6873, 0.1074], ["O", "4e", 0.164, 0.5666, 0.8624], ["O", "4e", 0.3237, 0.5993, 0.4424], ["O", "4e", 0.3338, 0.1023, 0.1442], ["O", "4e", 0.3895, 0.5723, 0.0853], ["F", "4e", 0.1763, 0.0934, 0.5859], ["F", "4e", 0.3582, 0.1786, 0.8933]], "relaxed_in": "r²SCAN", "starting_structure": "a calculated one from the Materials Project"}, "values": {"refractive_index_at_long_wavelengths": 1.62, "electronic_permittivity": 2.61, "refractive_index_at_589_nm": 1.63, "refractive_index_at_589_nm_by_polarisation": {"at 36° from a": 1.62, "along b": 1.63, "at 51° from c": 1.63}, "birefringence_at_long_wavelengths": 0.012, "birefringence_at_589_nm": 0.012, "abbe_number": 78, "onset_of_direct_absorption_at_1_per_μm_eV": 8.12, "onset_above_band_gap_eV": 0.8, "onset_of_direct_absorption_at_10_per_μm_eV": 8.77, "direct_absorption_at_589_nm_per_μm": 0, "efficiency_of_an_ideal_solar_cell_0.5_μm_thick_by_direct_absorption_percent": 0.0}, "ground_state": {"method": "r²SCAN", "program": "dft", "energy_above_hull_meV_per_atom": 0, "magnetic_order": "none"}, "notes_on_the_results": {"notes": ["Every transition is moved up by 1.08 eV, which makes the least direct gap 7.32 eV, as in HSE06. That is also its band gap, to within 0.02 eV.", "The transition across r²SCAN's least direct gap, at Γ, is weak: its Kane energy 2|p|²/m is 0.05 eV, as a mean over polarisations. The first transition at that point whose mean Kane energy is 1 eV or more lies 0.78 eV higher.", "Direct absorption that is under 1 per μm, but can still matter in a thick piece, begins at the least direct gap of 7.32 eV.", "Some polarisation reaches 1 per μm at 8.08 eV, and at 8.42 eV all of them do, a spread of 0.34 eV. The first polarisation lies at 39° from a and the last along b, 90° apart.", "Up to 14 eV, the mean ε₂, smoothed, has peaks of 3.4 at 10.8 eV and 3.0 at 12.5 eV."]}, "run_times": {"this_property": ["HSE06 single point with band energies (48 atoms, 8 k-points, bands at 5 k-points): 28 s on 32 vCPUs (AMD EPYC).", "r²SCAN single point with independent-particle optics, 2 runs (48 atoms, 24 k-points): 35 s (1 k-point for the optics, 142 empty bands) and 29 min (201 empty bands) on 16 vCPUs (AMD EPYC).", "Together these used 8.0 vCPU-hours."]}}